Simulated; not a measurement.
{"formula": "Pd5Pt5Au2", "space_group": "P-1", "property": "Mössbauer parameters", "of": {"nucleus": "197Au"}, "method": {"name": "r²SCAN", "program": "dft", "known_error": "Those of linear gold(I) were 11 to 38% too small, and those of square-planar gold(III) up to 1.9 mm/s off, most of all where the measured one is near zero. These runs use the DFT code's usual PAW data, as the ground state did."}, "notes": ["The hyperfine field rests on the calculated magnetic order, leaves out its orbital and dipolar parts, which can be as large, and isn't given as a value. It has hardly been tested at this nucleus, and may be several times off.", "Spin–orbit coupling is left out, which can move the gradients at and beside Pt and Au. In our tests it moved some heavy elements' by next to nothing, and Bi's in Bi₂Se₃ by over half.", "The gradients are those of the magnetic state, whose order, uneven filling of the orbitals or slight distortion can give a site a gradient or an asymmetry that the structure's symmetry forbids.", "Where the asymmetry is near 1, the signs and Vzz's axis say little."], "caution": "The crystal's structure or ground state is in some doubt; see the notes after the results.", "structure": {"cell": {"a": 4.853, "b": 4.847, "c": 9.247, "alpha": 94.29, "beta": 95.5, "gamma": 119.92}, "sites": [["Pd", "1a", 0, 0, 0], ["Pd", "2i", 0.1614, 0.8293, 0.5006], ["Pd", "2i", 0.2518, 0.2512, 0.7493], ["Pt", "1h", 0.5, 0.5, 0.5], ["Pt", "2i", 0.0862, 0.4182, 0.2504], ["Pt", "2i", 0.3279, 0.6616, 0.0004], ["Au", "2i", 0.4175, 0.0839, 0.2511]], "relaxed_in": "r²SCAN", "starting_structure": "a calculated one from the Alexandria database"}, "values": {"sites": {"Au": {"isomer_shift_mm_per_s": null, "quadrupole_splitting_mm_per_s": -0.2, "Vzz_1e21_V_per_m2": -1.66, "asymmetry": 0.83, "Vzz_axis": "at 69° to its shortest bond (to Pd)", "contact_hyperfine_field_T": null}}}, "ground_state": {"method": "r²SCAN", "program": "dft", "energy_above_hull_meV_per_atom": 55, "magnetic_order": "ferromagnetic", "kind_of_order_is_decided_in_this_method": false}, "notes_on_the_results": {"notes": ["The parameters are for atoms at rest. Velocities are for the γ ray of 77.3 keV. The splitting has the sign of eQVzz, for the ground level's tabulated quadrupole moment Q of +547 mb (Stone, IAEA, INDC(NDS)-0833, 2021).", "At Au the isomer shift comes out as +0.47 mm/s.", "At Au, a coarser mesh of k-points changes the quadrupole splitting by 0.01 mm/s.", "At Au the calculation gives a contact hyperfine field of −18.4 T, counted as positive along the crystal's net spin moment.", "By Löwdin's projections in the DFT code, Au's d orbitals hold 9.67 electrons, and dxy + dx²−y² − (dxz + dyz)/2 − dz² is +0.01, with z along the axis of Vzz. These counts move charge from anions to cations, so they compare only between sites with like neighbours, and to about 0.03 electron. A positive imbalance makes Vzz more positive, but uneven p orbitals, which aren't counted, often outweigh it.", "The isomer shift is against a source in Pt, from the density at the nucleus by a straight line that is fitted to the measured shifts of 12 sites. It misses those by nearly a fifth of their range, so the shift isn't given as a value.", "The remaining notes are on the crystal's structure and ground state.", "The magnetic order is undecided, since the lowest states are too close to rank with confidence. DFT often gives a metal weak moments that the real one lacks, so this one's may not be real.", "The moments vanish in a run with spin–orbit coupling, so the magnetic order that is given may exist only without it."]}, "run_times": {"this_property": ["r²SCAN single point with electric field gradients (12 atoms, 1,092 k-points, spin-polarised): 7.1 min on 16 vCPUs (Intel Xeon).", "r²SCAN single point with electric field gradients on a coarser k-mesh as a check (12 atoms, 500 k-points, spin-polarised): 2.4 min on 16 vCPUs (Intel Xeon).", "r²SCAN single point (12 atoms, 500 k-points, spin-polarised): 2.3 min on 16 vCPUs (Intel Xeon).", "Together these used 3.2 vCPU-hours."]}}